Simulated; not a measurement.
{"formula": "BaPt2SnSb", "space_group": "P2_1/m", "property": "optical response and colour of a metal", "method": {"name": "r²SCAN", "program": "dft", "known_error": "In our tests on 21 metals, its reflectance near 633 nm missed the measured one by 4 percentage points in the median, but by 19 to 28 in copper, TiN and AuAl₂, and in an earlier test by 38 in VN."}, "notes": ["The spectrum is that of independent particles, without local fields or spin–orbit coupling. The free electrons' damping isn't calculated, but taken as 0.1 eV. The transitions between bands are smeared by 0.1 eV, and their lifetimes, which would smooth peaks and dips, are left out.", "A reflectance is a flat surface's at normal incidence, and the colour is that of its mirror reflection in daylight. They and ε are means over polarisations. The film is free-standing and has that mean ε, and the sunlight is AM1.5G. The sphere is far smaller than the wavelength, and a value for a range is a mean over photon energy.", "The lowest plasmon is taken as the first energy at which ε₁ rises through zero with an ε₂ under 2, or under 5 if that zero is sharp. The strongest peak of energy loss can lie far higher. Over 8 eV ε₁ often grazes zero, so the plasmon can be many eV wide, and another zero could have counted. Its energy hasn't been tested against measurement."], "caution": "The crystal's structure or ground state is in some doubt; see the notes after the results.", "structure": {"cell": {"a": 4.937, "b": 4.807, "c": 10.29, "beta": 92.5}, "sites": [["Ba", "2e", 0.2384, 0.25, 0.2496], ["Pt", "2e", 0.2636, 0.25, 0.6194], ["Pt", "2e", 0.8156, 0.25, 0.0034], ["Sn", "2e", 0.3017, 0.25, 0.8894], ["Sb", "2e", 0.7535, 0.25, 0.5019]], "relaxed_in": "r²SCAN", "starting_structure": "a calculated one from the Open Quantum Materials Database"}, "values": {"unscreened_plasma_energy_of_free_electrons_eV": 3.83, "least_unscreened_plasma_energy_over_polarisations_eV": 2.11, "polarisation_of_plasmon_and_onset": "in the direction in which the crystal conducts best", "lowest_plasmon_eV": 12.08, "interband_onset_eV": null, "reflectance_percent": {"450 nm": 40, "550 nm": 51, "633 nm": 62, "650 nm": 62}, "permittivity_at_633_nm": {"ε1": -7.5, "ε2": 14}, "interband_ε2": {"0.5 eV": 41, "0.75 eV": 38, "1 eV": 34, "1.25 eV": 29, "1.5 eV": 25, "2 eV": 13, "3 eV": 8.2, "5 eV": 7.6}, "plasmonic_quality_−ε1/ε2_at_633_nm": 0.52, "colour_CIELAB": {"L*": 78, "a*": 2, "b*": 13, "C*": 14}, "sunlight_absorbed_by_an_opaque_piece_percent": 42, "daylight_through_a_10_nm_film_percent": 36, "width_of_hyperbolic_range_eV": 0.0, "absorption_of_a_small_sphere_in_water_um2_per_um3": {"400 to 700 nm": 24, "700 to 1350 nm": 5.2}, "mean_interband_ε2_from_800_to_2500_nm": 33}, "ground_state": {"method": "r²SCAN", "program": "dft", "energy_above_hull_meV_per_atom": 18, "magnetic_order": "none"}, "notes_on_the_results": {"notes": ["The free electrons' plasma energy is 3.83 eV (4.7 along b, 4.2 along a and 2.1 along c). The plasmon is given for light polarised in the direction in which the crystal conducts best. That polarisation's ε₁ first rises through zero at 3.71 eV, but with an ε₂ of 7.1 that is too damped to count as a plasmon. The lowest zero that is sharp, or has little loss, is the plasmon at 12.08 eV.", "For light polarised in the direction in which the crystal conducts best, the ε₂ of the transitions between bands is already over 1 at 0.3 eV, the lowest energy that is looked at, so no onset is given. A clear window, in which it stays under 1 just above the plasmon, is looked for only where the plasmon lies under 5 eV.", "At 633 nm, by axis, ε is −11 + 13i at 29° from a, −8.5 + 15i along b and −3.2 + 16i at 31° from c. Depending on the polarisation, the reflectance runs from 55 to 67%, a contrast of 12 points.", "The absorption of a small sphere of it in water has no strong, clear peak between 0.5 and 5 eV, but rises to 50 μm² per μm³ by 5 eV. The sphere's plasmon needs ε₁ near −3.5 and a small ε₂.", "From 2.55 eV to 4.04 eV, ε₁ is negative for one polarisation and positive for another, and that is the widest of several such stretches. But to count as hyperbolic it has to be larger in size than ε₂ in both, and no such range is 0.05 eV wide. Within that stretch it comes nearest at 2.80 eV, where ε is −1.9 + 9.4i along b and 2.0 + 6.7i at 9° from c.", "The remaining notes are on the crystal's structure and ground state.", "Another structure of this formula, one from OQMD in space group P2_1/m too but with its atoms arranged differently, lies 15 meV per atom below the crystal."]}, "run_times": {"this_property": ["r²SCAN single point with independent-particle optics (10 atoms, 252 k-points, 126-point k-mesh for the optics, 175 bands, k·p interpolation between the k-points): 41 s on 16 vCPUs (AMD EPYC)."]}}